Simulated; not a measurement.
{"formula": "Ba3Pd2Bi3", "space_group": "Cmcm", "property": "relaxed structure and formation energy", "method": {"name": "r²SCAN+rVV10", "program": "dft"}, "notes": ["A learned potential took the relaxation's first steps, and DFT finished it. No distortion of lower symmetry was looked for, except any that an order of spins or orbitals brings, so the crystal may be unstable against one.", "The values with spin–orbit coupling rest on a further run, with no atom moved. All the others leave it out.", "The hull is built from a list of measured and predicted phases of these elements, in the same method. Most of those were relaxed by a learned potential and then loosely by DFT, which in a few left the potential's cell as it was.", "In our tests the cohesive energies of 22 transition metals missed by 0.4 eV per atom on average, and a compound carries its elements' errors in proportion.", "Without spin–orbit coupling, which lowers free atoms of Tl, Pb, Bi and Po, the cohesive energy is too high.", "The states at the Fermi level are averaged over about 0.1 eV.", "A label such as Ba1 counts that element's sites, in the structure's order.", "The formation energy is relative to bcc Ba, fcc Pd (ferromagnetic in r²SCAN+rVV10, unlike the real metal; the moments lower that metal by about 10 meV per Pd atom) and rhombohedral Bi.", "Our list of phases has no other structure of this formula, so none was compared."], "values": {"formation_energy_eV_per_atom": -0.888, "energy_above_hull_meV_per_atom": 32, "cohesive_energy_eV_per_atom": 3.79, "band_gap_eV": 0.0, "states_at_fermi_level_per_eV_per_atom": 0.35, "unenhanced_sommerfeld_coefficient_mJ_per_K2_per_mol_of_atoms": 0.83, "density_g_per_cm3": 8.29, "volume_Å3_per_atom": 31.36, "magnetic_order": "none", "formation_energy_with_spin_orbit_eV_per_atom": -0.88, "band_gap_with_spin_orbit_eV": 0.0, "states_at_fermi_level_with_spin_orbit_per_eV_per_atom": 0.36, "dimensions_of_bonding": 3, "is_polar": false, "nearest_neighbours_Å": {"Pd–Bi": 2.83, "Ba–Bi": 3.43}, "neighbours": {"Ba1": "5 Bi (2 at 3.43, 2 at 3.62 and 1 at 3.67 Å), 4 Pd at 3.69 Å and 6 Ba (2 at 4.19 and 4 at 4.27 Å)", "Ba2": "7 Bi at 3.49 to 3.82 Å, 4 Pd (1 at 3.51, 2 at 3.55 and 1 at 3.72 Å) and 4 Ba (1 at 4.19, 1 at 4.24 and 2 at 4.27 Å)", "Pd": "4 Bi (2 at 2.83, 1 at 2.94 and 1 at 2.99 Å) and 6 Ba at 3.51 to 3.72 Å", "Bi1": "2 Pd at 2.94 Å (122° apart) and 7 Ba (2 at 3.43, 4 at 3.59 and 1 at 3.67 Å)", "Bi2": "3 Pd (2 at 2.83 and 1 at 2.99 Å), 1 Bi at 3.33 Å and 6 Ba at 3.49 to 3.82 Å"}, "lowest_mixture_of_other_formulas": [{"formula": "BaPdBi", "space_group": "P-6m2", "share_of_atoms": 0.562, "formation_energy_eV_per_atom": -0.845, "structure_is_by_analogy": true}, {"formula": "Ba5Bi4", "space_group": "Cmce", "share_of_atoms": 0.281, "formation_energy_eV_per_atom": -1.187, "structure_is_by_analogy": true}, {"formula": "BaPd2Bi2", "space_group": "P2_1/m", "share_of_atoms": 0.156, "formation_energy_eV_per_atom": -0.706, "structure_is_from": "the Materials Project"}], "energy_above_that_mixture_meV_per_atom": 32}, "structure": {"cell": {"a": 4.961, "b": 12.075, "c": 16.75}, "sites": [["Ba", "4c", 0, 0.1246, 0.25], ["Ba", "8f", 0, 0.4121, 0.1096], ["Pd", "8f", 0, 0.2979, 0.5965], ["Bi", "4c", 0, 0.8204, 0.25], ["Bi", "8f", 0, 0.1293, 0.0342]], "relaxed_in": "r²SCAN+rVV10", "before_relaxation": {"source": "a calculated one from the Alexandria database", "space_group": "Cmcm", "cell": {"a": 5.013, "b": 12.314, "c": 17.012}, "sites": [["Ba", "4c", 0, 0.1272, 0.25], ["Ba", "8f", 0, 0.413, 0.1094], ["Pd", "8f", 0, 0.2966, 0.5976], ["Bi", "4c", 0, 0.8225, 0.25], ["Bi", "8f", 0, 0.1322, 0.0338]]}}, "notes_on_the_results": {"notes": ["The relaxed crystal is itself among the listed phases, one from Alexandria.", "No lower state came from starting with parallel or opposed spins."], "on_the_method": {"known_error": "On compounds with a large volume per atom in our tests, it missed measured formation enthalpies by 0.06 eV per atom and volumes by 1.7% on average. Its competing phases and elements may have used any of our builds. Put on one zero, their energies agreed within 0.13 meV per atom in nine of ten, but about one magnetic run in fifty ended in another state."}}, "run_times": {"relaxation_and_ground_state": ["The learned potential PET-MAD, first guess at the structure, which DFT may not use (16 atoms): 19 s on 4 vCPUs (AMD EPYC).", "r²SCAN+rVV10 single point, 7 runs (16 atoms): from 31 s (80 k-points, light settings) to 1.9 min (80 k-points, spin-polarised, light settings) on 4 vCPUs, summing to 6.8 min.", "r²SCAN+rVV10 single point, 3 runs (spin-polarised, light settings): from 17 s (16 atoms, 80 k-points) to 35 s (32 atoms, 48 k-points) on 16 vCPUs, summing to 72 s.", "r²SCAN+rVV10 single point (16 atoms, 80 k-points, spin-polarised, light settings): 3 s on one H100 GPU.", "r²SCAN+rVV10 relaxation (16 atoms, 96 k-points, 7 steps): 28 s on 16 vCPUs (AMD EPYC).", "r²SCAN+rVV10 single point with band energies (16 atoms, 96 k-points, bands at 112 k-points): 55 s on 4 vCPUs (AMD EPYC 9R45).", "r²SCAN+rVV10 single point with density of states (16 atoms, 54 k-points, 432-point k-mesh for the density of states): 44 s on 4 vCPUs (Intel Xeon 6975P-C).", "r²SCAN+rVV10+SOC single point with density of states (16 atoms, 54 k-points, 432-point k-mesh for the density of states): 83 s on 16 vCPUs (AMD EPYC).", "Together these used 84 vCPU-minutes and 3 s of an H100."]}}